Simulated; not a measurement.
{"formula": "CrMnAu2", "space_group": "I-4m2", "property": "relaxed structure and formation energy", "method": {"name": "r²SCAN", "program": "our DFT code", "known_error": "On magnetic metals in our tests, it missed measured formation enthalpies by 0.08 eV per atom and volumes by 2% on average. Its competing phases and elements may have used any of our builds. Put on one zero, their energies agreed within 0.13 meV per atom in nine of ten, but about one magnetic run in fifty ended in another state."}, "notes": ["A learned potential took the relaxation's first steps, and DFT finished it. No distortion of lower symmetry was looked for, except any that an order of spins or orbitals brings, so the crystal may be unstable against one.", "The values with spin–orbit coupling rest on a further run, with no atom moved and the spins started along c. All the others leave it out. In our tests on six compounds, our DFT code and VASP differed by 0.01 eV per atom on average in the coupling's effect on the formation energy.", "The hull is built from a list of measured and predicted phases of these elements, in the same method. Most of those were relaxed by a learned potential and then loosely by DFT, which in a few left the potential's cell as it was.", "In our tests the cohesive energies of 22 transition metals missed by 0.4 eV per atom on average, and a compound carries its elements' errors in proportion.", "The states at the Fermi level are averaged over about 0.1 eV.", "A label such as Au1 counts that element's sites, in the structure's order.", "The formation energy is relative to antiferromagnetic bcc Cr, antiferromagnetic δ-Mn (lower in r²SCAN than its usual form) and fcc Au.", "Our list of phases has no other structure of this formula, so none was compared.", "r²SCAN puts the magnetic metals Cr, Fe and Co too low in energy beside many of their compounds, so one that has been made can seem unstable, most of all where that element is among its competing phases. In our tests, the formation energies of CoSb, Co₂P, Zr₂Co, HfCo₂, FeGe, FeSi and Cr₃Si lay about 0.1 to 0.2 eV per atom above measured ones, but those of Pt's alloys with Cr or Fe (CrPt₃, FePt, FePt₃ and Fe₃Pt) lay about as far below.", "r²SCAN can give a metal moments that are too large, or that the real one lacks, and can choose the wrong order."], "structure": {"cell": {"a": 3.95, "c": 8.28}, "sites": [["Cr", "2a", 0, 0, 0], ["Mn", "2c", 0, 0.5, 0.25], ["Au", "2b", 0, 0, 0.5], ["Au", "2d", 0, 0.5, 0.75]], "relaxed_in": "r²SCAN", "before_relaxation": {"source": "a calculated one from the Alexandria database", "space_group": "I-4m2", "cell": {"a": 3.949, "c": 8.257}, "sites": [["Cr", "2a", 0, 0, 0], ["Mn", "2c", 0, 0.5, 0.25], ["Au", "2b", 0, 0, 0.5], ["Au", "2d", 0, 0.5, 0.75]]}}, "values": {"formation_energy_eV_per_atom": -0.237, "energy_above_hull_meV_per_atom": 9, "cohesive_energy_eV_per_atom": 3.63, "band_gap_eV": 0.0, "states_at_fermi_level_per_eV_per_atom": 0.37, "unenhanced_sommerfeld_coefficient_mJ_per_K2_per_mol_of_atoms": 0.86, "density_g_per_cm3": 12.88, "volume_Å3_per_atom": 16.15, "magnetic_order": "ferrimagnetic", "kind_of_order_is_decided_in_this_method": true, "net_moment_μB_per_formula_unit": 0.12, "formation_energy_with_spin_orbit_eV_per_atom": -0.259, "band_gap_with_spin_orbit_eV": 0.0, "states_at_fermi_level_with_spin_orbit_per_eV_per_atom": 0.38, "dimensions_of_bonding": 3, "is_polar": false, "nearest_neighbours_Å": {"Cr–Au": 2.79, "Mn–Au": 2.79}, "neighbours": {"Cr": "8 Au (4 at 2.79 and 4 at 2.86 Å) and 4 Mn at 2.86 Å [cuboctahedron]", "Mn": "8 Au (4 at 2.79 and 4 at 2.86 Å) and 4 Cr at 2.86 Å [cuboctahedron]", "Au1": "4 Cr at 2.79 Å, 4 Mn at 2.86 Å and 4 Au at 2.86 Å [cuboctahedron]", "Au2": "4 Mn at 2.79 Å, 4 Cr at 2.86 Å and 4 Au at 2.86 Å [cuboctahedron]"}, "shortest_distances_of_other_pairs_Å": {"Cr–Cr": 3.95, "Mn–Mn": 3.95}, "lowest_mixture_of_other_formulas": [{"formula": "CrAu", "space_group": "P4/mmm", "share_of_atoms": 0.5, "formation_energy_eV_per_atom": -0.147, "structure_is_by_analogy": true}, {"formula": "MnAu", "space_group": "P4/mmm", "share_of_atoms": 0.5, "formation_energy_eV_per_atom": -0.345, "structure_is_from": "the Materials Project"}], "energy_above_that_mixture_meV_per_atom": 9}, "run_times": {"relaxation_and_ground_state": ["The learned potential PET-OMat, first guess at the structure, which DFT may not use (4 atoms): 9 s on 4 vCPUs (AMD EPYC).", "Our DFT code, r²SCAN single point, 6 runs (spin-polarised): from 7 s (4 atoms, 128 k-points) to 33 s (8 atoms, 400 k-points, light settings) on 4 vCPUs (AMD EPYC), summing to 87 s.", "Our DFT code, r²SCAN single point, 6 runs (spin-polarised, light settings): from 15 s (8 atoms, 500 k-points) to 19 s (16 atoms, 200 k-points) on 16 vCPUs, summing to 1.7 min.", "Our DFT code, r²SCAN relaxation, 2 runs (4 atoms, 600 k-points, spin-polarised, 5 steps): 19 s each on 4 vCPUs (AMD EPYC).", "Our DFT code, r²SCAN relaxation, 3 runs (spin-polarised): from 18 s (8 atoms, 300 k-points, 6 steps) to 22 s (4 atoms, 3,200 k-points, 5 steps) on 16 vCPUs (AMD EPYC), summing to 58 s.", "Our DFT code, r²SCAN single point with band energies (4 atoms, 3,200 k-points, bands at 278 k-points, spin-polarised): 20 s on 16 vCPUs (AMD EPYC).", "Our DFT code, r²SCAN single point with density of states (4 atoms, 2,025 k-points, spin-polarised): 25 s on 4 vCPUs (AMD EPYC).", "Our DFT code, r²SCAN+SOC single point with density of states (4 atoms, 2,025 k-points): 24 s on 16 vCPUs (AMD EPYC).", "Together these used 65 vCPU-minutes."]}}